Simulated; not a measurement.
{"defect": "Al in place of Hf", "place": "3.1 Å from the electrode's outer plane at interface 1, in the monoclinic HfO₂", "stack": "monoclinic HfO₂(001) between TiN(111) electrodes", "series": ["Al in place of the oxide's cation, in a stack of monoclinic HfO₂(001) between TiN(111) electrodes, by its depth", "Impurities in place of the oxide's cation at interface 1, in a stack of monoclinic HfO₂(001) between TiN(111) electrodes, by the element", "Al in place of the oxide's cation at the interface, for monoclinic HfO₂ between electrodes, by the electrode"], "model": "The clean cell has 356 atoms and an area of 159 Å², with sides of 15.3 and 10.4 Å. It repeats the electrode and the oxide with no vacuum, so it's a shorted capacitor with two interfaces, whose outer planes of metal are 18.3 Å apart. The electrode is 7 atomic planes of rock-salt TiN(111), ending in Ti. It's strained by +2.5% and 0.0% in the plane, to fit the oxide, which has r²SCAN's lattice. The oxide has its exact formula, with no further oxygen for the electrode. From interface 1 to 2, its planes of 12 cations have 12, 24, 24, 24, 24, 24 and 12 O atoms before, between and after them. The learned potential PET-MAD annealed its faces from 2200 K, with springs that kept the electrode whole and the layers from mixing. r²SCAN took the lowest of 3 such stacks, tried 28 local disturbances on it (none of the last round lowered it by over 0.06 eV), and relaxed its atoms and period. It is one model, and a real interface has many structures.", "method": "Plane-wave PAW DFT, with waves that fade out about a cutoff of 510 eV and end at 561, a shifted 2×2×1 k-mesh and 0.2 eV of Gaussian smearing, extrapolated to none. The meta-GGA r²SCAN relaxed all the atoms. The screened hybrid HSE06, the meta-GGA LAK and the GGA PBEsol are single points on its structures. Each functional's last run had a search for lower electronic states, and a free spin unless a note says otherwise. A hybrid gives the oxide the widest gap of these, and is the least suited to the metal. The learned potential PET-MAD relaxed 14 starts at this site. r²SCAN relaxed 3 of the resulting forms. Before r²SCAN's lowest form was chosen, another learned potential relaxed 64 distortions of the best so far, and r²SCAN relaxed 1 of the new forms that it gave. The lattice is the clean stack's. Every formation energy includes r²SCAN's step to a 4×4×1 mesh, which is +0.01 eV. The oxide's band edges are its bulk's in the same functional, lined up by the potential at its inner atoms. The cell is neutral, so any charge on the defect comes from the electrodes, whose Fermi level sets it. Every value is for this cell's 6.3 × 10¹³ defects per cm², with no correction to a lone defect. Inside the oxide that density favours smaller charges, lowers a positive defect's levels and raises a negative one's. No value has vibrations or temperature.", "known_errors": "Against 10 measured barriers for electrons, in stacks with stoichiometric interfaces, HSE06 was 1.34 eV off on average (42% of their size), mostly too low. That failed our check, as it did no better between like cases than predicting no change. Against 8 measured barriers for electrons, in stacks with oxidised interfaces, HSE06 was 0.80 eV off on average (25% of their size), mostly too low. That failed our check, as it did no better between like cases than predicting no change. A defect's shift of the barrier had the measured sign in 9 of 9 cases in HSE06, as a median over sites, though 7 of those medians were under 0.1 eV. No formation energy or size of a shift was checked. Where this model's barriers differ from a real gate's, a defect inside the oxide can take another charge there, and its energy differs by about its charge times that. In r²SCAN, doubling the cell's area (at one k-point) lowered the formation energies of charged defects inside the oxide by 0.07 to 0.21 eV in HfO₂ (four cases, averaging 3.5% of their mean size) and by 0.4 to 0.5 eV in SiO₂ (three, 23%). It moved two in amorphous Al₂O₃ by −0.1 and +0.7 eV, the second of which had rebuilt the small cell's glass, and two at an interface by up to 0.06 eV. A harder search, from other random starts, agreed within 0.02 eV in 22 of 23 sampled cases, and lowered one O vacancy in a glass by 1.4 eV (23%). Both used only PET-MAD. Further starts from another learned potential lowered 5 of 50 cases by over 0.1 eV, by a median of 0.4 eV (19%) and up to 4.8, and the method says whether this case had those. No search annealed, so a lower form can still be missed, above all in a glass.", "notes": ["In PBEsol the oxide's inner atoms hold a little charge at the Fermi level, in the tails of the electrode's states or in states of their own.", "HSE06 gave no result. It ran out of memory or crashed, on the largest machine too."], "conventions": "A formation energy exchanges atoms with fcc Al and hcp Hf. A solid element has its r²SCAN structure and no spin, and a hybrid's energy for a metal is a doubtful zero. Edges and peaks count from the Fermi level, and the near atoms' places from the defect, with z rising through the oxide from interface 1 to 2. The barrier runs from the Fermi level to the oxide's conduction edge. The bands' shift fades towards a far electrode because the two are shorted. The barrier's shift follows that of the bands back to the nearer interface, and a positive one raises the electrode's effective work function. A peak is one in the density of Kohn–Sham states on the oxide's atoms near the defect, between −5 and +2.8 eV, and isn't a charge transition level. An orbital of both spins that lay wholly on those atoms would count as two states.", "the_site_in_the_clean_stack_in_r²SCAN": [{"atom": "Hf163", "bonds_angstrom": ["O 2.05", "O 2.08", "O 2.12", "O 2.15", "O 2.18", "O 2.18"], "bader_charge": 2.51}], "formation_energy_eV": {"LAK": 1.0, "r²SCAN": 1.09, "PBEsol": 1.19}, "electron_barrier_of_the_clean_interface_eV": {"LAK": 0.58, "r²SCAN": 0.5, "PBEsol": 0.34}, "shift_of_that_barrier_eV": {"LAK": 0.01, "r²SCAN": 0.01, "PBEsol": 0.01}, "agreement_of_the_functionals": {"formation_energy": "the same sign in all, with a spread of 0.19 eV, or 17% of its mean size", "shift_of_the_barrier": "within 0.02 eV of zero in all, with a spread of 0.00 eV"}, "relaxed_structure": {"r²SCAN": {"bonds_angstrom": {"Al357": {"O170": 1.85, "O151": 1.86, "O187": 1.86, "O180": 1.95, "O173": 1.97}}, "largest_move_of_a_host_atom_angstrom": {"within 5 Å": 0.49, "beyond": 0.07}, "near_atoms_angstrom": {"Al357": [0.0, 0.0, 0.0], "O170": [-1.48, 1.11, 0.07], "O151": [-0.4, -0.76, -1.65], "O187": [-0.82, -0.95, 1.38], "O180": [1.06, 1.37, 0.9], "O173": [1.51, -1.12, 0.57], "O144": [0.94, 1.66, -1.83], "Hf194": [-2.41, 0.26, 1.9], "Ti129": [-0.56, 0.8, -3.03], "Hf197": [0.43, -2.28, 2.3], "Hf192": [2.68, 0.28, 1.9], "O206": [-1.18, 1.67, 2.7], "Hf156": [2.38, 2.52, -0.6], "Hf155": [2.43, -2.6, -0.56], "Ti132": [0.88, -1.77, -3.06], "O168": [3.52, 1.05, 0.15], "Hf198": [0.44, 2.87, 2.29]}}}, "other_minima_without_the_electronic_search": {"r²SCAN": [{"eV_higher": 0.58, "bonded_to": "five O", "spin_in_the_oxide_muB": 0.1}]}, "electrons": {"LAK": {"oxide_edges_nearest_the_defect_in_the_clean_stack_eV": {"valence": -4.18, "conduction": 0.62}, "those_edges_as_the_layer_of_defects_shifts_them_eV": {"valence": -4.19, "conduction": 0.61}, "peaks_that_it_adds_in_that_gap": "none found", "bader_electrons_gained_by_the_electrode": -0.22, "bader_charges": {"Al357": 2.6, "O170": -1.47, "O151": -1.54, "O187": -1.48, "O180": -1.49, "O173": -1.5}, "their_changes_from_the_clean_stack": {"O170": -0.1, "O151": -0.09, "O187": -0.09, "O180": -0.07, "O173": -0.07}, "spin_on_the_near_atoms_muB": 0.0, "shift_of_the_oxide's_bands_eV_by_distance_from_that_interface": {"4 Å": 0.0, "7 Å": 0.01, "9 Å": 0.01, "12 Å": 0.01, "15 Å": 0.01}}, "r²SCAN": {"oxide_edges_nearest_the_defect_in_the_clean_stack_eV": {"valence": -4.05, "conduction": 0.53}, "those_edges_as_the_layer_of_defects_shifts_them_eV": {"valence": -4.06, "conduction": 0.52}, "peaks_that_it_adds_in_that_gap": "none found", "bader_electrons_gained_by_the_electrode": -0.2, "bader_charges": {"Al357": 2.59, "O170": -1.46, "O151": -1.53, "O187": -1.46, "O180": -1.48, "O173": -1.48}, "their_changes_from_the_clean_stack": {"O170": -0.11, "O151": -0.1, "O187": -0.1, "O180": -0.08, "O173": -0.08}, "spin_on_the_near_atoms_muB": 0.0, "shift_of_the_oxide's_bands_eV_by_distance_from_that_interface": {"4 Å": -0.01, "7 Å": 0.01, "9 Å": 0.01, "12 Å": 0.01, "15 Å": 0.01}}, "PBEsol": {"oxide_edges_nearest_the_defect_in_the_clean_stack_eV": {"valence": -3.6, "conduction": 0.37}, "those_edges_as_the_layer_of_defects_shifts_them_eV": {"valence": -3.61, "conduction": 0.37}, "peaks_that_it_adds_in_that_gap": "none found", "bader_electrons_gained_by_the_electrode": -0.19, "bader_charges": {"Al357": 2.53, "O170": -1.4, "O151": -1.47, "O187": -1.41, "O180": -1.42, "O173": -1.43}, "their_changes_from_the_clean_stack": {"O170": -0.11, "O151": -0.1, "O187": -0.11, "O180": -0.09, "O173": -0.08}, "spin_on_the_near_atoms_muB": 0.0, "shift_of_the_oxide's_bands_eV_by_distance_from_that_interface": {"4 Å": 0.0, "7 Å": 0.01, "9 Å": 0.01, "12 Å": 0.01, "15 Å": 0.01}}}, "run_times": ["search of the defect's forms with the learned potential PET-MAD (356 atoms): 230 s on 16 vCPUs (Intel Xeon).", "relaxation with r²SCAN, 5 runs (356 atoms): 173 to 3,378 s each on 32 vCPUs (AMD EPYC, AMD EPYC 9755, Intel Xeon).", "single point with r²SCAN (356 atoms): 2,931 s on 32 vCPUs (AMD EPYC).", "relaxations with a learned potential, and not DFT (356 atoms): 13 s on one shared H100.", "single point with r²SCAN, 2 runs (356 atoms): 108 to 121 s each on one H100.", "single point with r²SCAN (356 atoms): 140 s on one H200.", "single point with HSE06 (356 atoms): 3,213 s on one H200.", "single point with HSE06, with no result as it ran out of memory: 1,273 s on one H100.", "run in the DFT code that needed a larger machine (356 atoms): 8,228 s on 60 vCPUs (AMD EPYC).", "single point with LAK (356 atoms): 3,915 s on 32 vCPUs (AMD EPYC).", "single point with LAK (356 atoms): 151 s on one H100.", "single point with PBEsol (356 atoms): 675 s on 32 vCPUs (AMD EPYC).", "single point with PBEsol (356 atoms): 55 s on one H100."]}